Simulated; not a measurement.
{"formula": "Cu2HgSiSe4", "space_group": "Pmn2_1", "property": "point defect", "of": {"defect": "Se vacancy", "site": ["Se", "4b", 0.2268, 0.1574, 0.3642]}, "method": {"name": "r²SCAN supercell at one k-point, searched from several starting structures in PBEsol, corrected for its size, and set against HSE06's band edges", "program": "VASP 6.6.1, with our DFT code for the band edges and the permittivity, and pydefect 0.10.1 for the correction", "known_error": "Seven anion vacancies' levels were 0.6 eV from measured ones on average; formation energies were 0.5 eV off for Schottky and Frenkel pairs, nearly all in halides, and a like calculation of neutral oxygen vacancies was 0.8 eV off."}, "notes": ["Charges from +2 to −2 were calculated, in a supercell of 48 atoms whose images lie 9.5 Å apart. There, at one mean-value k-point, away from Γ, VASP relaxed 16 defect structures with PBEsol, and then, with r²SCAN, the best at each charge that the defect held. A relaxation stops, often at its first step in the second functional, once it is predicted to gain under 4 meV more in the first or 8 meV in the second, and that gain is counted. One that runs out of steps may have up to 50 meV left. The size correction (after Kumagai and Oba) uses a static permittivity of 11.8 to 17.4 by axis, from our DFT code's perturbation theory with r²SCAN. That functional gives this crystal a direct gap of only 0.30 eV, so the permittivity is a rough one, from a coarse k-mesh that avoids the points of high symmetry. Of three sites it is on the one that is lowest at a charge of +2, by 0.11 and 0.63 eV in PBEsol. Its other charges were started only there, and on another site its levels may differ.", "The remaining notes are on the crystal's structure and ground state.", "The ground state's two gaps alone don't show whether spin–orbit coupling has inverted the bands.", "r²SCAN puts Cu's and Ag's filled d levels too high, so such a compound's gap is typically 0.6 to 1.1 eV too narrow, and can close."], "caution": "Some of these results are doubtful; see the notes after them.", "structure": {"cell": {"a": 8.035, "b": 6.81, "c": 6.589}, "sites": [["Cu", "4b", 0.2517, 0.1738, 0], ["Hg", "2a", 0, 0.6493, 0.002], ["Si", "2a", 0, 0.3214, 0.4939], ["Se", "2a", 0, 0.2886, 0.8426], ["Se", "2a", 0, 0.6492, 0.4066], ["Se", "4b", 0.2268, 0.1574, 0.3642]], "relaxed_in": "r²SCAN", "starting_structure": "a calculated one from the Materials Project"}, "values": {"host_band_gap_eV": 1.05, "stable_charges": [2, 0], "transition_levels": [{"charges": "+2/0", "above_valence_band_eV": 0.03, "below_conduction_band_eV": 1.01}], "formation_energy_with_fermi_level_at_valence_band_top_eV": {"+2": 1.07, "+1": 1.82, "0": 1.14, "-1": 2.26, "-2": 3.72}, "formation_energy_with_fermi_level_in_mid_gap_eV": 1.14, "growth_for_these_energies": {"favours_the_defect": "most", "chemical_potentials_from_elements_at_0_K_eV": {"Se": -0.57}, "in_equilibrium_with": ["elemental Hg", "solid Cu₃SiSe₄ from OQMD", "solid SiSe₂ from the Materials Project"]}, "opposite_growth": {"chemical_potentials_from_elements_at_0_K_eV": {"Se": -0.46}, "in_equilibrium_with": ["solid Cu₃SiSe₄ from OQMD", "solid Hg₂SiSe₄ (structure by analogy)", "solid HgSe from the Materials Project"], "adds_to_formation_energy_eV": 0.12}}, "ground_state": {"method": "r²SCAN", "program": "our DFT code", "energy_above_hull_meV_per_atom": 0, "magnetic_order": "none"}, "notes_on_the_results": {"notes": ["Aligned by the mean electrostatic potential, HSE06's valence-band top lies 0.58 eV below r²SCAN's, and its conduction-band bottom 0.16 eV above r²SCAN's, whose gap is 0.31 eV with the supercell's settings. These values leave out spin–orbit coupling, which narrows the ground state's gap by 0.02 eV. Unless it is said below, a deep level stays put while those edges move, so its depth changes by that edge's shift.", "The level (+2/0) takes more than one electron at once (negative U), and there the charge +1 lies 0.72 eV higher. No negative state was found to be stable in the gap (though the crossing (0/−1) lies only 0.07 eV inside the conduction band).", "At a charge of +2, one Si atom nearby moves 1.1 Å away from the site, and then has 3 Se at 2.26 Å and 1 Cu at 2.52 Å. At a charge of 0, one Hg atom nearby moves 2.8 Å, into the empty site, and then has 1 Si at 2.64 Å and 2 Cu at 2.75 Å.", "At a charge of −2 it or the atoms near it can rearrange, but the best such structure that was found misses being stable by 0.49 eV where it comes nearest: one Hg atom nearby moves 2.6 Å, into the empty site, and then has 2 Cu at 2.60 to 2.73 Å and 1 Si at 2.71 Å.", "That near the valence-band top, and at so high a charge, (+2/0) may not lie in the gap at all, given the error of the correction for the cell's size.", "The level (+2/0) lies inside r²SCAN's own valence band, and would leave the gap if it moved with that edge to HSE06's. At a charge of 0 it has in effect become Hg on Se's site beside a vacancy of Hg. No barrier to that change was calculated, so a plain vacancy may persist, with other levels. Only the nearest neighbours are listed, so longer bonds may be left out."]}, "run_times": {"this_property": ["Our DFT code, HSE06 single point with band energies (16 atoms, 54 k-points, bands at 1 k-point): 3.5 min on 16 vCPUs (AMD EPYC).", "Our DFT code, r²SCAN single point with band energies (16 atoms, 54 k-points, bands at 4 k-points): 27 s on 4 vCPUs (AMD EPYC).", "Our DFT code, r²SCAN DFPT permittivity and Born charges with their ground state (16 atoms, 36 k-points): 6.0 min on 16 vCPUs (AMD EPYC).", "Our DFT code, r²SCAN DFPT Γ-point phonons with their ground state (16 atoms, 36 k-points): 62 min on 16 vCPUs (AMD EPYC).", "pydefect, finite-size charge corrections, 17 runs: 2 to 3 s each on 4 vCPUs (Intel Xeon), summing to 36 s.", "Its runs, timed or not, include those on the perfect crystal, and any on an element, but not those behind its hull of competing phases."]}}